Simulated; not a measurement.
{"material": "RuSb on AlN(000-1)", "family": "contacts to nitride semiconductors", "design": {"semiconductor": "AlN", "face": "(000-1)", "contact": "RuSb"}, "name": "RuSb on AlN(000-1)", "semiconductor": "AlN", "semiconductor_face": "(000-1)", "contact": "RuSb", "contact_structure": "relaxed from COD 9009912", "contact_space_group": "Pnma", "spin": "none, so any magnetic order is left out", "terminating_element": null, "segregated_element": null, "method": "Periodic cells of alternating semiconductor and contact, each with two interfaces and its own orientation of the contact, which takes the strain. The learned potential PET-MAD chose each cell's endings and arrangement. Our DFT code then relaxed all but the semiconductor's middle in r²SCAN (PAW, 480 eV). A barrier joins r²SCAN's Fermi level to the bulk's HSE06 band edges through the electrostatic potential in that middle, with spin–orbit coupling in the valence edge. It is the named face's, and the interface energy is the mean of that face's and the opposite one's. The interface energy is against the bulk semiconductor and the strained contact, whose strain energy is the learned potential's, at the chemical potentials given, which are in the middle of any range that is left free, and against the pure element for any added atoms. That with no reservoir has each cell at the potentials that favour it least, of those that the two crystals allow. A relaxation has settled once its forces are under 0.12 eV/Å and the next step promises under 0.03 eV, or once they are under 0.35 eV/Å and two steps have gained under 0.03 eV.", "check_against_measurements": {"summary": "This method failed its comparison with measurements on such contacts. Against published electron barriers of 13 contacts on GaN and AlN, it was 1.16 eV off (root mean square), though studies of n-type and p-type layers differ by more than that among themselves. Within one study, the difference between two contacts was 1.00 eV off, which is worse than the 0.42 eV of predicting none. AlGaN₂, BN, most compounds and interface energies are unchecked. That comparison came before the search was made to favour stoichiometric faces, and a rerun of most of its cases was still worse than predicting none. The calculated gaps of GaN and AlN are 3.15 and 5.61 eV, against a measured 3.43 (Liu et al., MRS Proceedings) and 6.02 (Physical Review B 82, 075208, 2010). So these values are this method's, and aren't known to be a real contact's.", "properties": {}}, "notes": ["on this polar face the barrier is rough, as the potential's slope in the semiconductor's middle is followed in a straight line to the face", "every interface is clean and at 0 K; the search lets the outer 3 to 4 Å of each crystal mix, which for a reactive metal can take up most or all of the contact, as that may be only 11 Å thick", "the search is short and can miss the lowest arrangement, and the barriers have no image lowering or band bending", "the k-mesh is shifted to leave out the zone's centre, so states at a band's very edge aren't sampled; a negative barrier means that the Fermi level lies in the band, and its size is rough", "VASP supplied the band edges' small steps from the k-mesh to the true extrema, and the spin–orbit shift", "in choosing the cells, any more or less N than a stoichiometric face has was priced at whichever end of the semiconductor's range of chemical potentials favours it least", "the search could add or remove outer atoms, so the element that meets the contact needn't be the one that usually ends this face"], "electron_barrier_eV": 3.3, "hole_barrier_eV": 2.3, "hse06_band_gap_eV": 5.61, "interface_energy_J_per_m2": 2.25, "interface_energy_with_no_reservoir_J_per_m2": 2.33, "values_are": "means over the cells", "cells_without_a_result": 0, "barrier_standard_error_eV": 0.25, "barrier_standard_error_is": "from these cells' scatter", "chemical_potentials_against_the_elements_eV": {"Al": -1.63, "N": -1.63, "Ru": -0.15, "Sb": -0.15}, "cells": [{"contact_face": "(100)", "contact_strains_percent": [-5.9, -6.1], "area_angstrom2": 66.8, "formula": "Al72N72Ru30Sb36", "electron_barrier_eV": 3.55, "hole_barrier_eV": 2.06, "interface_energy_J_per_m2": 2.07, "rough_electron_barrier_at_the_opposite_face_eV": 1.27, "k_mesh": [4, 4, 1], "largest_force_eV_per_angstrom": 0.118, "relaxation_settled": true, "thickest_mixed_layer_angstrom": 0.0, "contact_atoms": 66, "contact_atoms_over_3.6_angstrom_from_the_semiconductors": 54, "structure_from_the_learned_potential": {"lattice_angstrom": [[6.212, 0.0, 0.0], [0.0, 10.759, 0.0], [2.85, 4.087, 41.234]], "species": ["Sb", "Sb", "Sb", "Ru", "Ru", "Ru", "Ru", "Ru", "Ru", "Sb", "Sb", "Sb", "Sb", "Sb", "Sb", "Al", "Al", "Al", "Al", "Al", "Al", "Al", "Al", "N", "N", "N", "N", "N", "N", "N", "N", "Al", "Al", "Al", "Al", "Al", "Al", "Al", "Al", "N", "N", "N", "N", "N", "N", "N", "N", "Al", "Al", "Al", "Al", "Al", "Al", "Al", "Al", "N", "N", "N", "N", "N", "N", "N", "N", "Al", "Al", "Al", "Al", "Al", "Al", "Al", "Al", "N", "N", "N", "N", "N", "N", "N", "N", "Al", "Al", "Al", "Al", "Al", "Al", "Al", "Al", "N", "N", "N", "N", "N", "N", "N", "N", "Al", "Al", "Al", "Al", "Al", "Al", "Al", "Al", "N", "N", "N", "N", "N", "N", "N", "N", "Al", "Al", "Al", "Al", "Al", "Al", "Al", "Al", "N", "N", "N", "N", "N", "N", "N", "N", "Al", "Al", "Al", "Al", "Al", "Al", "Al", "Al", "N", "N", "N", "N", "N", "N", "N", "N", "Al", "Al", "Al", "Al", "Al", "Al", "Al", "Al", "N", "N", "N", "N", "N", "N", "N", "N", "Sb", "Sb", "Sb", "Sb", "Sb", "Sb", "Ru", "Ru", "Ru", "Ru", "Ru", "Ru", "Sb", "Sb", "Sb", "Sb", "Sb", "Sb", "Ru", "Ru", "Ru", "Ru", "Ru", "Ru", "Sb", "Sb", "Sb", "Sb", "Sb", "Sb", "Ru", "Ru", "Ru", "Ru", "Ru", "Ru", "Sb", "Sb", "Sb", "Sb", "Sb", "Sb", "Ru", "Ru", "Ru", "Ru", "Ru", "Ru", "Sb", "Sb", "Sb"], "cartesian_positions_angstrom": [[4.106, 5.366, -16.025], [4.058, 1.816, -15.673], [4.06, 8.891, -15.637], [0.251, 8.716, -14.591], [0.247, 2.017, -14.589], [0.17, 5.348, -14.651], [2.636, 3.796, -14.574], [2.632, 6.91, -14.54], [2.718, 10.739, -14.264], [5.316, -0.021, -13.21], [4.953, 7.129, -13.16], [4.924, 3.609, -13.158], [1.99, 8.751, -12.763], [2.025, 1.98, -12.773], [1.847, 5.321, -12.661], [4.686, 8.0, -10.304], [6.137, 10.748, -10.346], [4.674, 2.762, -10.31], [0.047, 5.381, -10.179], [1.578, 2.641, -10.208], [1.574, 8.109, -10.185], [3.063, 5.378, -10.149], [3.1, 10.752, -9.787], [6.186, 8.969, -9.707], [4.655, 0.962, -9.696], [4.663, 6.228, -9.672], [0.036, 3.582, -9.68], [3.172, 8.927, -9.631], [3.112, 3.579, -9.66], [1.482, 0.845, -9.652], [1.548, 6.33, -9.586], [6.2, 8.966, -7.754], [4.664, 6.262, -7.722], [4.696, 0.941, -7.729], [0.008, 3.593, -7.732], [3.112, 3.584, -7.725], [3.129, 8.911, -7.69], [1.498, 0.901, -7.706], [1.548, 6.29, -7.678], [3.111, 0.004, -7.295], [1.554, 2.688, -7.185], [6.19, 10.747, -7.17], [4.681, 8.047, -7.167], [3.106, 5.377, -7.179], [4.67, 2.708, -7.174], [1.544, 8.088, -7.17], [0.001, 5.373, -7.174], [-0.0, 5.376, -5.246], [1.548, 8.076, -5.246], [-0.007, -0.008, -5.248], [1.555, 2.692, -5.254], [3.109, 5.378, -5.249], [4.67, 8.061, -5.245], [3.109, 10.762, -5.275], [4.662, 2.697, -5.249], [4.659, 6.272, -4.693], [6.211, 8.966, -4.687], [4.652, 0.896, -4.711], [6.216, 3.583, -4.694], [1.554, 6.278, -4.702], [3.111, 8.973, -4.718], [1.556, 0.89, -4.718], [3.106, 3.585, -4.698], [4.659, 6.276, -2.781], [6.212, 8.966, -2.781], [4.659, 0.897, -2.781], [6.212, 3.586, -2.781], [1.553, 6.276, -2.781], [3.106, 8.966, -2.781], [1.553, 0.897, -2.781], [3.106, 3.586, -2.781], [0.0, 5.38, -2.193], [1.553, 8.069, -2.193], [0.0, 0.0, -2.193], [1.553, 2.69, -2.193], [3.106, 5.38, -2.193], [4.659, 8.069, -2.193], [3.106, 10.759, -2.193], [4.659, 2.69, -2.193], [0.0, 5.38, -0.294], [1.553, 8.069, -0.294], [0.0, 0.0, -0.294], [1.553, 2.69, -0.294], [3.106, 5.38, -0.294], [4.659, 8.069, -0.294], [3.106, 10.759, -0.294], [4.659, 2.69, -0.294], [4.659, 6.276, 0.294], [6.212, 8.966, 0.294], [4.659, 0.897, 0.294], [6.212, 3.586, 0.294], [1.553, 6.276, 0.294], [3.106, 8.966, 0.294], [1.553, 0.897, 0.294], [3.106, 3.586, 0.294], [4.659, 6.276, 2.193], [6.212, 8.966, 2.193], [4.659, 0.897, 2.193], [6.212, 3.586, 2.193], [1.553, 6.276, 2.193], [3.106, 8.966, 2.193], [1.553, 0.897, 2.193], [3.106, 3.586, 2.193], [0.0, 5.38, 2.781], [1.553, 8.069, 2.781], [0.0, 0.0, 2.781], [1.553, 2.69, 2.781], [3.106, 5.38, 2.781], [4.659, 8.069, 2.781], [3.106, 10.759, 2.781], [4.659, 2.69, 2.781], [-0.003, 5.367, 4.683], [1.558, 8.063, 4.665], [0.006, 0.013, 4.672], [1.55, 2.693, 4.693], [3.101, 5.376, 4.676], [4.666, 8.067, 4.676], [3.103, 10.762, 4.682], [4.664, 2.695, 4.689], [4.654, 6.268, 5.268], [6.227, 8.975, 5.245], [4.66, 0.897, 5.273], [6.212, 3.585, 5.313], [1.546, 6.272, 5.279], [3.105, 8.959, 5.254], [1.553, 0.901, 5.292], [3.107, 3.59, 5.285], [3.111, 8.95, 7.135], [1.524, 6.268, 7.171], [4.654, 0.893, 7.164], [3.102, 3.586, 7.183], [0.037, 8.995, 7.118], [0.004, 3.581, 7.241], [1.556, 0.914, 7.203], [4.654, 6.264, 7.153], [3.111, 10.725, 7.732], [3.086, 5.393, 7.795], [4.708, 8.082, 7.661], [4.637, 2.672, 7.796], [1.58, 2.701, 7.811], [6.184, 5.395, 7.805], [1.553, 8.062, 7.768], [6.201, 0.005, 7.786], [3.054, 10.693, 9.6], [3.047, 5.434, 9.677], [4.782, 8.124, 9.486], [4.699, 2.695, 9.691], [1.543, 2.672, 9.758], [1.574, 8.037, 9.663], [6.155, 5.334, 9.728], [0.053, 0.049, 9.697], [4.594, 6.397, 10.232], [3.2, 8.836, 10.15], [3.162, 3.66, 10.345], [1.602, 0.879, 10.219], [4.595, 0.854, 10.268], [1.457, 6.269, 10.35], [0.09, 9.018, 10.29], [0.0, 3.559, 10.207], [3.854, 0.583, 12.231], [3.638, 4.038, 12.385], [3.861, 7.573, 11.947], [0.795, 5.995, 12.67], [0.617, 2.253, 13.024], [0.686, 9.392, 12.467], [3.084, 6.127, 13.878], [3.104, 2.202, 14.042], [3.087, 9.296, 13.695], [5.485, 7.806, 13.931], [5.565, 4.269, 14.049], [5.535, 0.174, 14.058], [1.558, 7.784, 15.262], [1.794, 4.17, 15.255], [1.686, 0.293, 15.236], [4.932, 2.179, 15.924], [4.819, 6.018, 15.95], [4.589, 9.386, 15.964], [2.43, 2.114, 17.01], [2.392, 6.1, 17.076], [2.332, 9.375, 17.271], [6.216, 4.132, 17.104], [6.153, 7.837, 17.346], [6.172, 0.245, 17.27], [3.751, 4.084, 18.155], [3.804, 7.665, 18.601], [3.793, 0.461, 18.485], [0.698, 2.294, 18.92], [0.698, 5.832, 19.039], [0.642, 9.459, 19.364], [3.05, 2.483, 20.182], [3.072, 5.618, 20.239], [3.115, 9.487, 20.408], [5.434, 4.015, 20.244], [5.53, 7.469, 20.499], [5.505, 0.718, 20.432], [1.48, 4.044, 21.585], [1.792, 7.52, 21.582], [1.744, 0.641, 21.568], [4.702, 2.422, 22.278], [4.745, 5.694, 22.294], [4.963, 9.472, 22.265], [2.381, 2.482, 23.517], [2.387, 5.627, 23.5], [2.451, 9.472, 23.336], [6.189, 4.031, 23.782], [6.222, 7.479, 23.524], [6.22, 0.696, 23.534], [3.827, 4.067, 25.023], [3.78, 7.634, 24.592], [3.796, 0.501, 24.624]]}, "structure_relaxed_in_r2scan": {"lattice_angstrom": [[6.212, 0.0, 0.0], [0.0, 10.759, 0.0], [2.387, 3.872, 41.228]], "species": ["Sb", "Sb", "Sb", "Ru", "Ru", "Ru", "Ru", "Ru", "Ru", "Sb", "Sb", "Sb", "Sb", "Sb", "Sb", "Al", "Al", "Al", "Al", "Al", "Al", "Al", "Al", "N", "N", "N", "N", "N", "N", "N", "N", "Al", "Al", "Al", "Al", "Al", "Al", "Al", "Al", "N", "N", "N", "N", "N", "N", "N", "N", "Al", "Al", "Al", "Al", "Al", "Al", "Al", "Al", "N", "N", "N", "N", "N", "N", "N", "N", "Al", "Al", "Al", "Al", "Al", "Al", "Al", "Al", "N", "N", "N", "N", "N", "N", "N", "N", "Al", "Al", "Al", "Al", "Al", "Al", "Al", "Al", "N", "N", "N", "N", "N", "N", "N", "N", "Al", "Al", "Al", "Al", "Al", "Al", "Al", "Al", "N", "N", "N", "N", "N", "N", "N", "N", "Al", "Al", "Al", "Al", "Al", "Al", "Al", "Al", "N", "N", "N", "N", "N", "N", "N", "N", "Al", "Al", "Al", "Al", "Al", "Al", "Al", "Al", "N", "N", "N", "N", "N", "N", "N", "N", "Al", "Al", "Al", "Al", "Al", "Al", "Al", "Al", "N", "N", "N", "N", "N", "N", "N", "N", "Sb", "Sb", "Sb", "Sb", "Sb", "Sb", "Ru", "Ru", "Ru", "Ru", "Ru", "Ru", "Sb", "Sb", "Sb", "Sb", "Sb", "Sb", "Ru", "Ru", "Ru", "Ru", "Ru", "Ru", "Sb", "Sb", "Sb", "Sb", "Sb", "Sb", "Ru", "Ru", "Ru", "Ru", "Ru", "Ru", "Sb", "Sb", "Sb", "Sb", "Sb", "Sb", "Ru", "Ru", "Ru", "Ru", "Ru", "Ru", "Sb", "Sb", "Sb"], "cartesian_positions_angstrom": [[4.276, 5.321, -15.952], [4.257, 1.699, -15.566], [4.277, 8.899, -15.599], [0.44, 8.673, -14.538], [0.434, 1.866, -14.479], [0.364, 5.352, -14.552], [2.84, 3.668, -14.548], [2.852, 6.975, -14.511], [2.905, 10.646, -14.091], [5.487, -0.121, -13.121], [5.16, 7.112, -13.048], [5.133, 3.566, -13.114], [2.101, 8.632, -12.675], [2.222, 1.978, -12.699], [2.155, 5.276, -12.709], [4.707, 8.011, -10.32], [6.152, 10.731, -10.367], [4.684, 2.763, -10.355], [-0.002, 5.388, -10.257], [1.598, 2.662, -10.202], [1.58, 8.092, -10.158], [3.052, 5.366, -10.164], [3.1, 10.763, -10.241], [6.205, 8.963, -9.671], [4.641, 0.945, -9.739], [4.636, 6.242, -9.65], [0.042, 3.592, -9.674], [3.183, 8.976, -9.654], [3.133, 3.583, -9.627], [1.512, 0.838, -9.684], [1.522, 6.303, -9.599], [6.203, 8.971, -7.76], [4.655, 6.269, -7.736], [4.659, 0.915, -7.794], [0.009, 3.587, -7.756], [3.122, 3.579, -7.732], [3.14, 8.97, -7.743], [1.536, 0.873, -7.763], [1.54, 6.285, -7.705], [3.112, 0.009, -7.194], [1.558, 2.674, -7.188], [6.192, 10.76, -7.183], [4.671, 8.058, -7.16], [3.099, 5.377, -7.163], [4.675, 2.688, -7.173], [1.562, 8.092, -7.179], [-0.007, 5.373, -7.158], [-0.003, 5.376, -5.255], [1.555, 8.079, -5.265], [-0.007, 0.001, -5.271], [1.554, 2.683, -5.272], [3.105, 5.378, -5.257], [4.665, 8.067, -5.257], [3.11, 10.765, -5.275], [4.666, 2.687, -5.266], [4.658, 6.275, -4.683], [6.214, 8.97, -4.687], [4.658, 0.898, -4.687], [6.217, 3.584, -4.687], [1.552, 6.282, -4.692], [3.11, 8.971, -4.693], [1.551, 0.893, -4.695], [3.107, 3.583, -4.693], [4.659, 6.276, -2.781], [6.212, 8.966, -2.781], [4.659, 0.897, -2.781], [6.212, 3.586, -2.781], [1.553, 6.276, -2.781], [3.106, 8.966, -2.781], [1.553, 0.897, -2.781], [3.106, 3.586, -2.781], [0.0, 5.38, -2.193], [1.553, 8.069, -2.193], [0.0, 0.0, -2.193], [1.553, 2.69, -2.193], [3.106, 5.38, -2.193], [4.659, 8.069, -2.193], [3.106, 10.759, -2.193], [4.659, 2.69, -2.193], [0.0, 5.38, -0.294], [1.553, 8.069, -0.294], [0.0, 0.0, -0.294], [1.553, 2.69, -0.294], [3.106, 5.38, -0.294], [4.659, 8.069, -0.294], [3.106, 10.759, -0.294], [4.659, 2.69, -0.294], [4.659, 6.276, 0.294], [6.212, 8.966, 0.294], [4.659, 0.897, 0.294], [6.212, 3.586, 0.294], [1.553, 6.276, 0.294], [3.106, 8.966, 0.294], [1.553, 0.897, 0.294], [3.106, 3.586, 0.294], [4.659, 6.276, 2.193], [6.212, 8.966, 2.193], [4.659, 0.897, 2.193], [6.212, 3.586, 2.193], [1.553, 6.276, 2.193], [3.106, 8.966, 2.193], [1.553, 0.897, 2.193], [3.106, 3.586, 2.193], [0.0, 5.38, 2.781], [1.553, 8.069, 2.781], [0.0, 0.0, 2.781], [1.553, 2.69, 2.781], [3.106, 5.38, 2.781], [4.659, 8.069, 2.781], [3.106, 10.759, 2.781], [4.659, 2.69, 2.781], [0.002, 5.368, 4.698], [1.557, 8.061, 4.683], [0.003, 0.01, 4.677], [1.546, 2.691, 4.702], [3.102, 5.378, 4.692], [4.665, 8.068, 4.68], [3.101, 10.763, 4.694], [4.667, 2.695, 4.695], [4.66, 6.273, 5.253], [6.221, 8.978, 5.234], [4.662, 0.9, 5.259], [6.212, 3.585, 5.309], [1.549, 6.272, 5.277], [3.11, 8.96, 5.242], [1.546, 0.9, 5.281], [3.108, 3.583, 5.264], [3.118, 8.948, 7.137], [1.534, 6.265, 7.201], [4.656, 0.9, 7.162], [3.11, 3.575, 7.17], [0.023, 8.991, 7.12], [0.001, 3.59, 7.264], [1.542, 0.912, 7.202], [4.67, 6.263, 7.156], [3.108, 10.737, 7.682], [3.115, 5.368, 7.74], [4.706, 8.074, 7.677], [4.638, 2.668, 7.794], [1.581, 2.698, 7.785], [6.188, 5.395, 7.797], [1.55, 8.083, 7.704], [6.189, 0.001, 7.781], [3.044, 10.689, 9.546], [3.07, 5.413, 9.632], [4.748, 8.108, 9.539], [4.694, 2.689, 9.715], [1.536, 2.674, 9.741], [1.588, 8.05, 9.605], [6.21, 5.372, 9.774], [0.019, 0.039, 9.714], [4.586, 6.373, 10.241], [3.18, 8.88, 10.097], [3.143, 3.629, 10.336], [1.59, 0.872, 10.172], [4.559, 0.841, 10.268], [1.555, 6.31, 10.161], [0.07, 8.997, 10.28], [0.005, 3.574, 10.179], [3.652, 0.399, 12.197], [3.42, 3.831, 12.434], [3.568, 7.344, 11.979], [0.413, 5.68, 12.972], [0.428, 1.998, 13.052], [0.442, 9.153, 12.448], [2.862, 5.824, 13.96], [2.874, 1.942, 14.075], [2.781, 9.177, 13.699], [5.203, 7.675, 13.971], [5.298, 3.856, 14.206], [5.288, -0.06, 14.053], [1.31, 7.588, 15.256], [1.54, 3.886, 15.339], [1.405, 0.084, 15.331], [4.646, 1.883, 16.025], [4.594, 5.784, 15.983], [4.32, 9.185, 15.966], [2.159, 1.88, 17.1], [2.112, 5.91, 17.071], [2.095, 9.086, 17.329], [5.944, 3.854, 17.177], [5.911, 7.661, 17.358], [5.953, -0.053, 17.369], [3.513, 3.862, 18.216], [3.574, 7.402, 18.653], [3.524, 0.197, 18.587], [0.422, 2.036, 19.014], [0.461, 5.615, 19.028], [0.403, 9.164, 19.446], [2.817, 2.269, 20.23], [2.812, 5.362, 20.283], [2.853, 9.182, 20.513], [5.206, 3.863, 20.319], [5.241, 7.13, 20.574], [5.243, 0.416, 20.513], [1.238, 3.8, 21.65], [1.504, 7.238, 21.682], [1.5, 0.378, 21.629], [4.441, 2.156, 22.305], [4.423, 5.438, 22.373], [4.703, 9.173, 22.364], [2.113, 2.24, 23.574], [2.096, 5.341, 23.605], [2.192, 9.196, 23.448], [5.914, 3.79, 23.795], [5.959, 7.154, 23.632], [5.973, 0.451, 23.597], [3.59, 3.792, 25.096], [3.49, 7.355, 24.7], [3.538, 0.246, 24.665]]}}, {"contact_face": "(001)", "contact_strains_percent": [5.7, -6.1], "area_angstrom2": 66.8, "formula": "Al72N72Ru24Sb27", "electron_barrier_eV": 3.06, "hole_barrier_eV": 2.55, "interface_energy_J_per_m2": 2.44, "rough_electron_barrier_at_the_opposite_face_eV": 1.78, "k_mesh": [4, 4, 1], "largest_force_eV_per_angstrom": 0.073, "relaxation_settled": true, "thickest_mixed_layer_angstrom": 0.0, "contact_atoms": 51, "contact_atoms_over_3.6_angstrom_from_the_semiconductors": 37, "structure_from_the_learned_potential": {"lattice_angstrom": [[6.212, 0.0, 0.0], [0.0, 10.759, 0.0], [-0.486, 2.487, 37.688]], "species": ["Ru", "Ru", "Ru", "Ru", "Ru", "Ru", "Sb", "Sb", "Sb", "Sb", "Sb", "Sb", "Al", "Al", "Al", "Al", "Al", "Al", "Al", "Al", "N", "N", "N", "N", "N", "N", "N", "N", "Al", "Al", "Al", "Al", "Al", "Al", "Al", "Al", "N", "N", "N", "N", "N", "N", "N", "N", "Al", "Al", "Al", "Al", "Al", "Al", "Al", "Al", "N", "N", "N", "N", "N", "N", "N", "N", "Al", "Al", "Al", "Al", "Al", "Al", "Al", "Al", "N", "N", "N", "N", "N", "N", "N", "N", "Al", "Al", "Al", "Al", "Al", "Al", "Al", "Al", "N", "N", "N", "N", "N", "N", "N", "N", "Al", "Al", "Al", "Al", "Al", "Al", "Al", "Al", "N", "N", "N", "N", "N", "N", "N", "N", "Al", "Al", "Al", "Al", "Al", "Al", "Al", "Al", "N", "N", "N", "N", "N", "N", "N", "N", "Al", "Al", "Al", "Al", "Al", "Al", "Al", "Al", "N", "N", "N", "N", "N", "N", "N", "N", "Al", "Al", "Al", "Al", "Al", "Al", "Al", "Al", "N", "N", "N", "N", "N", "N", "N", "N", "Sb", "Sb", "Sb", "Sb", "Ru", "Ru", "Ru", "Ru", "Ru", "Ru", "Sb", "Sb", "Sb", "Sb", "Sb", "Ru", "Ru", "Ru", "Ru", "Ru", "Ru", "Sb", "Sb", "Sb", "Sb", "Sb", "Sb", "Ru", "Ru", "Ru", "Ru", "Ru", "Ru", "Sb", "Sb", "Sb", "Sb", "Sb", "Sb"], "cartesian_positions_angstrom": [[3.504, 7.534, -14.885], [3.537, 0.201, -14.806], [3.526, 3.592, -14.785], [0.555, 3.77, -14.454], [0.51, 7.101, -14.527], [0.521, 0.395, -14.38], [1.853, 9.081, -13.348], [2.373, 5.559, -13.37], [2.133, 2.027, -13.144], [4.979, 7.672, -12.741], [4.906, 10.581, -12.58], [5.051, 3.856, -12.565], [3.069, 5.376, -10.344], [1.57, 8.136, -10.289], [1.601, 2.642, -10.255], [6.138, 5.346, -10.257], [3.186, 0.008, -10.2], [4.681, 2.709, -10.181], [6.169, 0.019, -10.129], [4.673, 8.022, -10.12], [1.504, 6.306, -9.795], [1.574, 0.85, -9.701], [3.094, 3.602, -9.688], [3.13, 8.969, -9.668], [0.011, 8.968, -9.66], [0.07, 3.563, -9.649], [4.605, 6.227, -9.636], [4.659, 0.951, -9.545], [1.54, 6.281, -7.791], [1.565, 0.889, -7.727], [3.099, 3.598, -7.745], [0.023, 3.585, -7.722], [3.106, 8.965, -7.722], [0.01, 8.961, -7.714], [4.639, 6.252, -7.722], [4.657, 0.92, -7.658], [1.558, 8.059, -7.194], [0.005, 5.384, -7.199], [4.662, 8.06, -7.196], [3.074, 5.383, -7.19], [1.567, 2.676, -7.18], [0.01, -0.002, -7.178], [4.66, 2.724, -7.168], [3.105, 10.751, -7.166], [0.004, 5.382, -5.266], [1.555, 8.06, -5.261], [0.007, -0.002, -5.249], [1.559, 2.688, -5.254], [3.093, 5.381, -5.263], [4.66, 8.064, -5.261], [3.104, 10.755, -5.245], [4.66, 2.706, -5.249], [4.655, 6.271, -4.705], [6.213, 8.962, -4.702], [4.661, 0.9, -4.703], [6.218, 3.59, -4.697], [1.548, 6.277, -4.691], [3.107, 8.96, -4.698], [1.554, 0.895, -4.689], [3.104, 3.591, -4.691], [4.659, 6.276, -2.781], [6.212, 8.966, -2.781], [4.659, 0.897, -2.781], [6.212, 3.586, -2.781], [1.553, 6.276, -2.781], [3.106, 8.966, -2.781], [1.553, 0.897, -2.781], [3.106, 3.586, -2.781], [0.0, 5.38, -2.193], [1.553, 8.069, -2.193], [0.0, 0.0, -2.193], [1.553, 2.69, -2.193], [3.106, 5.38, -2.193], [4.659, 8.069, -2.193], [3.106, 10.759, -2.193], [4.659, 2.69, -2.193], [0.0, 5.38, -0.294], [1.553, 8.069, -0.294], [0.0, 0.0, -0.294], [1.553, 2.69, -0.294], [3.106, 5.38, -0.294], [4.659, 8.069, -0.294], [3.106, 10.759, -0.294], [4.659, 2.69, -0.294], [4.659, 6.276, 0.294], [6.212, 8.966, 0.294], [4.659, 0.897, 0.294], [6.212, 3.586, 0.294], [1.553, 6.276, 0.294], [3.106, 8.966, 0.294], [1.553, 0.897, 0.294], [3.106, 3.586, 0.294], [4.659, 6.276, 2.193], [6.212, 8.966, 2.193], [4.659, 0.897, 2.193], [6.212, 3.586, 2.193], [1.553, 6.276, 2.193], [3.106, 8.966, 2.193], [1.553, 0.897, 2.193], [3.106, 3.586, 2.193], [0.0, 5.38, 2.781], [1.553, 8.069, 2.781], [0.0, 0.0, 2.781], [1.553, 2.69, 2.781], [3.106, 5.38, 2.781], [4.659, 8.069, 2.781], [3.106, 10.759, 2.781], [4.659, 2.69, 2.781], [-0.002, 5.382, 4.677], [1.555, 8.071, 4.678], [0.005, -0.003, 4.678], [1.554, 2.688, 4.676], [3.102, 5.377, 4.678], [4.66, 8.071, 4.68], [3.108, 10.762, 4.683], [4.661, 2.688, 4.68], [4.652, 6.275, 5.272], [6.214, 8.963, 5.28], [4.667, 0.893, 5.273], [6.215, 3.59, 5.269], [1.55, 6.279, 5.279], [3.106, 8.966, 5.277], [1.552, 0.898, 5.281], [3.104, 3.583, 5.275], [4.642, 6.278, 7.16], [0.006, 3.592, 7.159], [4.682, 0.89, 7.169], [3.107, 8.975, 7.172], [3.1, 3.569, 7.17], [1.544, 6.286, 7.172], [0.009, 8.964, 7.178], [1.547, 0.899, 7.182], [4.672, 2.69, 7.746], [3.116, 0.015, 7.753], [6.195, 5.392, 7.764], [4.658, 8.066, 7.767], [3.089, 5.366, 7.77], [1.566, 8.073, 7.797], [1.543, 2.693, 7.792], [0.012, 10.742, 7.799], [3.131, 0.071, 9.627], [4.733, 2.675, 9.625], [6.173, 5.364, 9.642], [3.062, 5.329, 9.642], [4.674, 8.09, 9.65], [1.553, 8.106, 9.7], [1.512, 2.684, 9.71], [0.025, 10.708, 9.735], [1.534, 6.276, 10.228], [4.57, 6.275, 10.223], [3.136, 9.029, 10.225], [3.134, 3.528, 10.222], [4.708, 0.903, 10.229], [1.574, 0.892, 10.252], [6.204, 3.632, 10.276], [6.205, 8.905, 10.314], [3.508, 9.559, 12.265], [3.476, 2.994, 12.262], [1.166, 6.287, 12.336], [4.487, 6.262, 12.353], [1.343, 0.876, 12.355], [5.066, 0.9, 12.378], [6.035, 3.959, 12.487], [6.028, 8.579, 12.53], [2.737, 7.677, 13.85], [2.656, 4.852, 13.864], [1.206, 9.923, 14.334], [1.188, 2.591, 14.307], [5.093, 4.428, 15.017], [5.138, 8.053, 15.166], [4.542, 0.878, 15.122], [3.124, 2.978, 16.074], [3.136, 6.241, 16.122], [3.125, 9.542, 16.124], [-0.028, 2.555, 16.668], [-0.148, 6.131, 16.686], [-0.044, 10.083, 16.698], [1.705, 4.518, 17.58], [1.601, 7.958, 17.483], [1.906, 0.904, 17.488], [4.277, 2.704, 18.505], [4.292, 6.244, 18.545], [4.279, 9.853, 18.574], [6.079, 4.395, 19.421], [6.072, 8.055, 19.391], [6.14, 0.969, 19.396], [2.966, 4.472, 20.033], [2.958, 7.992, 20.008], [3.03, 0.953, 20.014], [1.221, 2.685, 20.929], [1.174, 6.248, 20.869], [1.218, 9.868, 20.785], [4.834, 4.468, 21.839], [4.703, 7.978, 21.876], [4.939, 0.911, 21.857]]}, "structure_relaxed_in_r2scan": {"lattice_angstrom": [[6.212, 0.0, 0.0], [0.0, 10.759, 0.0], [-0.506, 2.499, 37.602]], "species": ["Ru", "Ru", "Ru", "Ru", "Ru", "Ru", "Sb", "Sb", "Sb", "Sb", "Sb", "Sb", "Al", "Al", "Al", "Al", "Al", "Al", "Al", "Al", "N", "N", "N", "N", "N", "N", "N", "N", "Al", "Al", "Al", "Al", "Al", "Al", "Al", "Al", "N", "N", "N", "N", "N", "N", "N", "N", "Al", "Al", "Al", "Al", "Al", "Al", "Al", "Al", "N", "N", "N", "N", "N", "N", "N", "N", "Al", "Al", "Al", "Al", "Al", "Al", "Al", "Al", "N", "N", "N", "N", "N", "N", "N", "N", "Al", "Al", "Al", "Al", "Al", "Al", "Al", "Al", "N", "N", "N", "N", "N", "N", "N", "N", "Al", "Al", "Al", "Al", "Al", "Al", "Al", "Al", "N", "N", "N", "N", "N", "N", "N", "N", "Al", "Al", "Al", "Al", "Al", "Al", "Al", "Al", "N", "N", "N", "N", "N", "N", "N", "N", "Al", "Al", "Al", "Al", "Al", "Al", "Al", "Al", "N", "N", "N", "N", "N", "N", "N", "N", "Al", "Al", "Al", "Al", "Al", "Al", "Al", "Al", "N", "N", "N", "N", "N", "N", "N", "N", "Sb", "Sb", "Sb", "Sb", "Ru", "Ru", "Ru", "Ru", "Ru", "Ru", "Sb", "Sb", "Sb", "Sb", "Sb", "Ru", "Ru", "Ru", "Ru", "Ru", "Ru", "Sb", "Sb", "Sb", "Sb", "Sb", "Sb", "Ru", "Ru", "Ru", "Ru", "Ru", "Ru", "Sb", "Sb", "Sb", "Sb", "Sb", "Sb"], "cartesian_positions_angstrom": [[3.504, 7.49, -14.88], [3.584, 0.201, -14.808], [3.552, 3.641, -14.771], [0.551, 3.754, -14.395], [0.523, 7.126, -14.471], [0.559, 0.422, -14.301], [1.876, 9.074, -13.29], [2.326, 5.554, -13.28], [2.175, 2.068, -13.099], [4.93, 7.643, -12.716], [4.856, 10.575, -12.558], [5.026, 3.849, -12.526], [3.078, 5.374, -10.402], [1.572, 8.134, -10.341], [1.611, 2.648, -10.304], [6.12, 5.346, -10.296], [3.192, -0.007, -10.259], [4.677, 2.702, -10.208], [6.169, 0.017, -10.183], [4.653, 8.022, -10.151], [1.499, 6.304, -9.8], [1.575, 0.853, -9.714], [3.095, 3.604, -9.677], [3.116, 8.967, -9.646], [0.008, 8.967, -9.674], [0.074, 3.564, -9.657], [4.602, 6.234, -9.62], [4.662, 0.945, -9.55], [1.538, 6.282, -7.829], [1.565, 0.889, -7.768], [3.097, 3.601, -7.769], [0.025, 3.583, -7.756], [3.104, 8.966, -7.742], [0.01, 8.961, -7.751], [4.637, 6.252, -7.74], [4.658, 0.918, -7.686], [1.554, 8.058, -7.184], [0.005, 5.381, -7.188], [4.663, 8.064, -7.182], [3.07, 5.385, -7.178], [1.565, 2.673, -7.172], [0.012, -0.004, -7.171], [4.662, 2.722, -7.16], [3.103, 10.755, -7.156], [0.005, 5.381, -5.278], [1.553, 8.06, -5.274], [0.007, -0.002, -5.263], [1.557, 2.686, -5.267], [3.091, 5.382, -5.273], [4.66, 8.066, -5.271], [3.102, 10.758, -5.257], [4.659, 2.706, -5.261], [4.656, 6.272, -4.695], [6.213, 8.964, -4.689], [4.662, 0.901, -4.692], [6.218, 3.59, -4.686], [1.548, 6.278, -4.68], [3.106, 8.962, -4.688], [1.554, 0.897, -4.678], [3.103, 3.591, -4.682], [4.659, 6.276, -2.781], [6.212, 8.966, -2.781], [4.659, 0.897, -2.781], [6.212, 3.586, -2.781], [1.553, 6.276, -2.781], [3.106, 8.966, -2.781], [1.553, 0.897, -2.781], [3.106, 3.586, -2.781], [0.0, 5.38, -2.193], [1.553, 8.069, -2.193], [0.0, 0.0, -2.193], [1.553, 2.69, -2.193], [3.106, 5.38, -2.193], [4.659, 8.069, -2.193], [3.106, 10.759, -2.193], [4.659, 2.69, -2.193], [0.0, 5.38, -0.294], [1.553, 8.069, -0.294], [0.0, 0.0, -0.294], [1.553, 2.69, -0.294], [3.106, 5.38, -0.294], [4.659, 8.069, -0.294], [3.106, 10.759, -0.294], [4.659, 2.69, -0.294], [4.659, 6.276, 0.294], [6.212, 8.966, 0.294], [4.659, 0.897, 0.294], [6.212, 3.586, 0.294], [1.553, 6.276, 0.294], [3.106, 8.966, 0.294], [1.553, 0.897, 0.294], [3.106, 3.586, 0.294], [4.659, 6.276, 2.193], [6.212, 8.966, 2.193], [4.659, 0.897, 2.193], [6.212, 3.586, 2.193], [1.553, 6.276, 2.193], [3.106, 8.966, 2.193], [1.553, 0.897, 2.193], [3.106, 3.586, 2.193], [0.0, 5.38, 2.781], [1.553, 8.069, 2.781], [0.0, 0.0, 2.781], [1.553, 2.69, 2.781], [3.106, 5.38, 2.781], [4.659, 8.069, 2.781], [3.106, 10.759, 2.781], [4.659, 2.69, 2.781], [-0.001, 5.381, 4.685], [1.555, 8.07, 4.685], [0.005, -0.004, 4.687], [1.553, 2.687, 4.684], [3.101, 5.376, 4.683], [4.66, 8.071, 4.686], [3.108, 10.761, 4.689], [4.663, 2.688, 4.688], [4.652, 6.275, 5.262], [6.216, 8.962, 5.275], [4.666, 0.893, 5.264], [6.216, 3.591, 5.265], [1.552, 6.278, 5.271], [3.108, 8.967, 5.268], [1.553, 0.897, 5.273], [3.106, 3.583, 5.264], [4.641, 6.276, 7.16], [0.009, 3.591, 7.169], [4.681, 0.886, 7.17], [3.112, 8.973, 7.173], [3.104, 3.566, 7.169], [1.548, 6.285, 7.176], [0.011, 8.962, 7.188], [1.547, 0.897, 7.186], [4.672, 2.684, 7.727], [3.116, 0.011, 7.741], [6.194, 5.396, 7.742], [4.658, 8.061, 7.75], [3.092, 5.361, 7.754], [1.574, 8.071, 7.776], [1.55, 2.69, 7.769], [0.008, 10.742, 7.78], [3.124, 0.057, 9.636], [4.733, 2.677, 9.623], [6.171, 5.367, 9.637], [3.066, 5.325, 9.644], [4.676, 8.086, 9.652], [1.566, 8.105, 9.699], [1.519, 2.687, 9.705], [0.018, 10.706, 9.732], [1.537, 6.276, 10.193], [4.57, 6.275, 10.213], [3.146, 9.024, 10.22], [3.14, 3.525, 10.203], [4.695, 0.905, 10.216], [1.565, 0.895, 10.229], [6.212, 3.632, 10.212], [6.216, 8.907, 10.249], [3.57, 9.528, 12.286], [3.49, 2.991, 12.263], [1.183, 6.282, 12.294], [4.51, 6.285, 12.37], [1.255, 0.917, 12.314], [5.088, 0.904, 12.351], [6.06, 3.952, 12.447], [6.078, 8.587, 12.485], [2.68, 7.682, 13.852], [2.662, 4.871, 13.824], [1.2, 9.944, 14.301], [1.179, 2.627, 14.294], [5.091, 4.428, 14.969], [5.14, 8.079, 15.112], [4.484, 0.898, 15.136], [3.115, 3.01, 16.03], [3.137, 6.249, 16.042], [3.133, 9.537, 16.052], [-0.059, 2.571, 16.636], [-0.206, 6.139, 16.658], [-0.041, 10.122, 16.671], [1.673, 4.544, 17.526], [1.582, 7.97, 17.409], [1.887, 0.93, 17.484], [4.226, 2.717, 18.473], [4.206, 6.262, 18.493], [4.291, 9.852, 18.514], [6.052, 4.437, 19.375], [6.064, 7.956, 19.318], [6.131, 1.061, 19.36], [2.969, 4.519, 20.003], [2.958, 8.039, 19.981], [3.022, 0.899, 19.979], [1.223, 2.716, 20.904], [1.169, 6.262, 20.854], [1.131, 9.866, 20.715], [4.839, 4.482, 21.794], [4.745, 7.999, 21.802], [4.928, 0.917, 21.812]]}}], "notes_on_the_results": {"notes": ["the search could add or remove atoms at the chemical potentials given, as if from a reservoir, and the interface energy includes what that gained; had the two crystals been their only source, with pure elements left over, the same cells would give 2.33 J/m², or less if those elements reacted in turn"]}, "run_times": ["structure search with the learned potential PET-MAD, 2 runs (195 to 210 atoms): 784 to 894 s each on 16 vCPUs (AMD EPYC).", "r²SCAN relaxation in our DFT code, 2 runs (195 to 210 atoms): 562 to 1,842 s each on 16 vCPUs (Intel Xeon).", "r²SCAN single point in our DFT code (210 atoms): 2,022 s on 16 vCPUs (Intel Xeon).", "r²SCAN single point in our DFT code (195 atoms): 230 s on 16 vCPUs (AMD EPYC)."]}